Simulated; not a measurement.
{"formula": "C14H16CuN2O6", "space_group": "P-1", "property": "Bader charges", "method": {"name": "r²SCAN+rVV10, with Bader's analysis of the density", "program": "our DFT code", "known_error": "In our tests on over 100 crystals, our DFT code's and VASP's mean charges of an element differed by 0.01 e in the median, and by about 0.3 e at most, in perchlorates, where our DFT code's match a calculation with all the electrons."}, "notes": ["Sites are numbered by element in the order of the structure's list, and are given only where an element's atoms differ by 0.05 e or more.", "A Bader charge is not an oxidation state: in a salt it's usually smaller, and in an alloy it also counts how the atoms share the space.", "Our own script averages the atoms' charges, and gives any maximum of the density on a bond between two like atoms of a non-metal or metalloid to those atoms.", "The remaining notes are on the crystal's structure and ground state.", "r²SCAN binds monovalent Cu in oxides too weakly against divalent Cu and the metal, by about 0.1 eV for each Cu atom in our test against measurement. So it makes Cu₂O unstable against CuO and Cu, though the real one is stable.", "Without a U, the gap in r²SCAN+rVV10 of a compound with moments on an open d shell can be several times too narrow.", "r²SCAN+rVV10 can choose the wrong magnetic order, or give one to a crystal that really has none."], "caution": "The crystal's structure or ground state is in some doubt; see the notes after the results.", "values": {"mean_charges_e": {"N": -1.33, "H": 0.15, "Cu": 1.16, "C": 0.46, "O": -1.24}, "charges_of_unlike_sites_e": {"H1": 0.13, "H2": 0.05, "H3": 0.65, "H4": 0.04, "H5": 0.12, "H6": 0.12, "H7": 0.07, "H8": 0.08, "H9": 0.09, "H10": 0.11, "H11": 0.65, "H12": 0.1, "H13": 0.09, "H14": 0.07, "H15": 0.04, "H16": 0.04, "C1": 0.52, "C2": 1.69, "C3": 0.5, "C4": 0.63, "C5": -0.04, "C6": -0.03, "C7": -0.01, "C8": 0.53, "C9": 1.68, "C10": 0.51, "C11": 0.62, "C12": -0.05, "C13": -0.02, "C14": -0.02, "O1": -1.22, "O2": -1.28, "O3": -1.22, "O4": -1.23, "O5": -1.28, "O6": -1.24}, "mean_basin_volumes_Å3": {"N": 12.4, "H": 5.8, "Cu": 11.8, "C": 9.5, "O": 16.5}}, "structure": {"cell": {"a": 8.676, "b": 10, "c": 9.971, "alpha": 115.14, "beta": 100.08, "gamma": 100.72}, "sites": [["N", "2i", 0.104, 0.1518, 0.9414], ["N", "2i", 0.2248, 0.4952, 0.5754], ["H", "2i", 0.0405, 0.3257, 0.1069], ["H", "2i", 0.14, 0.8399, 0.2943], ["H", "2i", 0.1369, 0.5741, 0.1543], ["H", "2i", 0.1303, 0.9468, 0.4865], ["H", "2i", 0.1704, -0.0117, 0.7688], ["H", "2i", 0.1679, 0.265, 0.4141], ["H", "2i", 0.3084, 0.8915, 0.4534], ["H", "2i", 0.3103, 0.18, 0.6962], ["H", "2i", 0.3162, 0.4566, 0.8421], ["H", "2i", 0.2975, 0.7234, 0.744], ["H", "2i", 0.3742, 0.1486, 0.3845], ["H", "2i", 0.341, 0.5243, 0.2871], ["H", "2i", 0.3895, 0.8002, 0.1267], ["H", "2i", 0.4168, 0.28, 0.1586], ["H", "2i", 0.481, 0.8941, 0.0337], ["H", "2i", 0.5184, 0.994, 0.2384], ["Cu", "1a", 0, 0, 0], ["Cu", "1g", 0, 0.5, 0.5], ["C", "2i", 0.1036, 0.2987, 0.0185], ["C", "2i", 0.1107, 0.7077, 0.4155], ["C", "2i", 0.1757, 0.1092, 0.8274], ["C", "2i", 0.1806, 0.413, 0.9864], ["C", "2i", 0.1747, 0.8559, 0.4117], ["C", "2i", 0.2523, 0.2164, 0.7882], ["C", "2i", 0.2561, 0.3695, 0.8683], ["C", "2i", 0.2633, 0.3633, 0.5079], ["C", "2i", 0.2785, 0.965, 0.1078], ["C", "2i", 0.3368, 0.6209, 0.6936], ["C", "2i", 0.4193, 0.3514, 0.5556], ["C", "2i", 0.4275, 0.9118, 0.1287], ["C", "2i", 0.4938, 0.6169, 0.7469], ["C", "2i", 0.4634, 0.5179, 0.3226], ["O", "2i", 0.0875, 0.7161, 0.5412], ["O", "2i", 0.0833, 0.5798, 0.2981], ["O", "2i", 0.1829, 0.906, 0.9719], ["O", "2i", 0.1847, 0.5605, 0.0653], ["O", "2i", 0.2484, 0.0631, 0.2226], ["O", "2i", 0.4575, 0.2192, 0.4891]], "relaxed_in": "r²SCAN+rVV10", "starting_structure": "a measured one from the Crystallography Open Database"}, "ground_state": {"method": "r²SCAN+rVV10", "program": "our DFT code", "energy_above_hull_meV_per_atom": 190, "magnetic_order": "ferromagnetic", "kind_of_order_is_decided_in_this_method": false}, "notes_on_the_results": {"notes": ["The basins leave out 2% of the cell, where the density is under 0.001 electrons per bohr³.", "The remaining notes are on the crystal's structure and ground state.", "Its volume ends 8% smaller than in the measured structure from which it began. The calculation leaves out thermal and zero-point expansion.", "The magnetic order is undecided, since the lowest states are too close to rank with confidence."]}, "run_times": {"this_property": ["Our DFT code, r²SCAN+rVV10 single point with Bader charges (78 atoms, 64 k-points, spin-polarised): 2.7 min on 16 vCPUs (Intel Xeon)."]}}